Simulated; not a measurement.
{"formula": "Ca3MgPd8", "space_group": "R3m", "property": "Bader charges", "method": {"name": "r²SCAN, with Bader's analysis of the density", "program": "our DFT code", "known_error": "In our tests on over 100 crystals, our DFT code's and VASP's mean charges of an element differed by 0.01 e in the median, and by about 0.3 e at most, in perchlorates, where our DFT code's match a calculation with all the electrons."}, "notes": ["A Bader charge is not an oxidation state: in a salt it's usually smaller, and in an alloy it also counts how the atoms share the space.", "Our own script averages the atoms' charges, and gives any maximum of the density on a bond between two like atoms of a non-metal or metalloid to those atoms.", "Electrons between the atoms, as in an electride, count as an atom's unless the density has a maximum there."], "values": {"mean_charges_e": {"Ca": 1.38, "Mg": 1.52, "Pd": -0.71}, "mean_basin_volumes_Å3": {"Ca": 13.4, "Mg": 7.6, "Pd": 21.5}}, "structure": {"cell": {"a": 5.377, "c": 26.35}, "sites": [["Ca", "3a", 0, 0, 0], ["Ca", "3a", 0, 0, 0.1269], ["Ca", "3a", 0, 0, 0.5062], ["Mg", "3a", 0, 0, 0.6297], ["Pd", "3a", 0, 0, 0.3147], ["Pd", "3a", 0, 0, 0.8151], ["Pd", "9b", 0.1663, 0.8337, 0.8995], ["Pd", "9b", 0.1676, 0.8324, 0.3972]], "relaxed_in": "r²SCAN", "starting_structure": "a calculated one from the Alexandria database"}, "ground_state": {"method": "r²SCAN", "program": "our DFT code", "energy_above_hull_meV_per_atom": 45, "magnetic_order": "none"}, "run_times": {"this_property": ["Our DFT code, r²SCAN single point with Bader charges (12 atoms, 500 k-points): 63 s on 4 vCPUs (Intel Xeon)."]}}